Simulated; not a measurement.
{"formula": "BaAg6F12", "space_group": "R-3m", "property": "dielectric response", "method": {"name": "PBEsol+U (U = 5 eV on Ag) perturbation theory, at 0 K, in its magnetic order", "program": "dft", "known_error": "In our tests of PBEsol on magnetic insulators, nearly all with a U, the electronic permittivity was typically 17% above the measured one (17 crystals, whose mean errors ran from 5 to 40%), and the static one typically 15% off, mostly too high, and at worst by about 43% (19, many measured at room temperature), but no tested crystal had a moment on a 4d or 5d metal."}, "notes": ["The indices and the reflectance, at normal incidence, hold well below the gap and above the vibrations, and the polarisability is by Clausius and Mossotti's relation. A single permittivity is a mean over directions, and the single index and the reflectance follow from the mean electronic permittivity. The principal indices are listed lowest first, and the birefringence is their spread.", "Tensors have x along a and y in the plane of a and b.", "The listed frequencies are harmonic, at Γ and transverse, with each degenerate set given once, and a negative one is imaginary. Stability away from Γ wasn't calculated.", "The remaining notes are on the crystal's structure and ground state.", "r²SCAN can choose the wrong magnetic order, or give one to a crystal that really has none."], "caution": "Some of these results are doubtful; see the notes after them.", "values": {"static_permittivity": null, "electronic_permittivity": 11.6, "ionic_permittivity": null, "refractive_index": 3.4, "principal_refractive_indices": [1.687, 3.714, 4.248], "birefringence": 2.561, "reflectance_below_the_gap": 0.298, "electronic_polarisability_Å3_per_formula_unit": 51.3, "static_permittivity_tensor": null, "electronic_permittivity_tensor": [[9.55, 0, -5.33], [0, 18.0, 0], [-5.33, 0, 7.09]], "born_charges_e": [{"site": "Ag1", "mean": 1.83, "tensor": [[2.74, 0, -0.55], [0, 1.03, 0], [-1.03, 0, 1.71]]}, {"site": "Ag2", "mean": 1.61, "tensor": [[1.62, 0.17, -0.46], [-0.95, 1.6, -0.98], [-0.32, -0.25, 1.62]]}, {"site": "Ba", "mean": 3.19, "tensor": [[3.14, 0, -0.3], [0, 3.52, 0], [-0.32, 0, 2.92]]}, {"site": "F1", "mean": -2.32, "tensor": [[-1.96, 0, 1.06], [0, -3.46, 0], [0.78, 0, -1.55]]}, {"site": "F2", "mean": 0.84, "tensor": [[-0.72, 0, -0.25], [0, 3.95, 0], [-0.45, 0, -0.7]]}, {"site": "F3", "mean": -2.24, "tensor": [[-1.68, 0.47, 0.66], [1.58, -3.76, -0.68], [0.84, -0.5, -1.27]]}, {"site": "F4", "mean": -0.34, "tensor": [[-0.75, -0.01, -0.26], [1.64, 0.52, -0.57], [-0.09, -0.16, -0.8]]}], "infrared_active_frequencies_cm-1": [-112, 60, 64, 76, 81, 83, 94, 123, 123, 125, 138, 140, 147, 158, 159, 166, 185, 186, 201, 208, 255, 270, 317, 357, 396, 416, 435], "permittivity_that_each_adds": null, "other_optical_frequencies_cm-1": [-295, -18, 64, 66, 83, 86, 92, 98, 99, 102, 111, 114, 158, 166, 167, 197, 206, 220, 225, 227, 239, 285, 286, 353, 392, 405, 426], "highest_polar_longitudinal_frequency_cm-1": 448}, "structure": {"cell": {"a": 11.187, "c": 7.666}, "sites": [["Ag", "18h", 0.1249, 0.8751, 0.6556], ["Ba", "3a", 0, 0, 0], ["F", "18f", 0.2468, 0, 0], ["F", "18h", 0.0824, 0.9176, 0.3244]], "relaxed_in": "r²SCAN", "starting_structure": "a calculated one from the Alexandria database"}, "ground_state": {"method": "r²SCAN", "program": "dft", "energy_above_hull_meV_per_atom": 16, "magnetic_order": "antiferromagnetic"}, "notes_on_the_results": {"notes": ["In r²SCAN the gap is under 0.3 eV, so the crystal was relaxed again in PBEsol+U, with a U of 5 eV on Ag. These results are for that crystal, and the structure that is given is the one from which it began. The new cell is 0.4% smaller, with the space group C2/m, and its gap on the k-mesh is 0.51 eV. Any axes, sites and symmetries in these results are that group's.", "The least direct gap is only 0.55 eV in PBEsol+U, whose gaps are usually too narrow, so the electronic permittivity and the figures that grow with it may be too large. In our tests r²SCAN's ε∞ was 7% above measurement in GaAs, but 29% in Cu₂O, whose band edge has d states.", "The static permittivity is too unsure to count as a result. A vibration at Γ is imaginary, at 295i cm⁻¹, so in PBEsol+U the crystal would distort, unless zero-point motion or heat holds it. The ions' response holds only at a minimum. Moving the atoms along the vibration at 295i cm⁻¹ would lower the space group to P-1. From the electrons and the real vibrations alone, the static permittivity would be 53.8 along b, and from 18.9 to 19.9 in the plane of a and c, with a mean of 30.9. That leaves out a polar vibration that came out imaginary or at zero, so a real crystal's value may be far higher for a field along that vibration's dipole.", "The lowest optical vibration's kinetic energy is 97% F, and the highest one's 85% F and 15% Ag.", "With so narrow a gap the electronic permittivity can be far off.", "The remaining notes are on the crystal's structure and ground state.", "In r²SCAN, a gap as narrow as this crystal's is often half the real one, or less."]}, "run_times": {"this_property": ["PBEsol+U single point, 5 runs (19 atoms, spin-polarised): from 16 s (3×3×3 k-mesh, light settings) to 28 s (36 k-points) on 4 vCPUs (AMD EPYC), summing to 1.8 min.", "PBEsol+U single point, 2 runs (19 atoms, spin-polarised): 31 s (150 k-points) and 34 s (192 k-points) on 16 vCPUs (AMD EPYC).", "PBEsol+U search for the lowest filling of the orbitals, 2 runs (19 atoms, spin-polarised, light settings): 22 s (12 k-points) and 54 s (3×3×3 k-mesh) on 4 vCPUs (AMD EPYC).", "PBEsol+U relaxation, 2 runs (19 atoms, 80 k-points, spin-polarised): 46 s (10 steps) and 60 s (12 steps) on 16 vCPUs (AMD EPYC).", "PBEsol+U single point with band energies, 3 runs (19 atoms, 150 k-points, spin-polarised): from 40 s (bands at 35 k-points) to 67 s (bands at 150 k-points) on 16 vCPUs (AMD EPYC), summing to 2.6 min.", "PBEsol+U DFPT Γ-point phonons, permittivity and Born charges with their ground state (19 atoms, 150 k-points, further k-points of its own for the field's response, spin-polarised): 14 min on 16 vCPUs (AMD EPYC).", "Together these used 5.4 vCPU-hours."]}}